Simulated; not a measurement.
{"formula": "Hf3Fe8Si", "space_group": "R3m", "property": "band gap", "method": {"name": "HSE06, without phonons or spin–orbit coupling", "program": "dft", "known_error": "In our tests HSE06 closed several narrow gaps, of up to 0.3 eV, and an optical one of 0.75 eV. A zero can also be false where the real crystal has a lower symmetry."}, "notes": ["The remaining notes are on the crystal's structure and ground state.", "r²SCAN puts the magnetic metals Cr, Fe and Co too low in energy beside many of their compounds, so one that has been made can seem unstable, most of all where that element is among its competing phases.", "r²SCAN can give a metal moments that are too large, or that the real one lacks, and can choose the wrong order."], "values": {"band_gap_eV": 0.0}, "structure": {"cell": {"a": 4.907, "c": 23.906}, "sites": [["Hf", "3a", 0, 0, 0], ["Hf", "3a", 0, 0, 0.1277], ["Hf", "3a", 0, 0, 0.5076], ["Fe", "3a", 0, 0, 0.3147], ["Fe", "3a", 0, 0, 0.8153], ["Fe", "9b", 0.1671, 0.8329, 0.3976], ["Fe", "9b", 0.1673, 0.8327, 0.8994], ["Si", "3a", 0, 0, 0.6317]], "relaxed_in": "r²SCAN", "starting_structure": "a guess, made by putting other elements into a known structure and scaling its cell"}, "ground_state": {"method": "r²SCAN", "program": "dft", "energy_above_hull_meV_per_atom": 118, "band_gap_eV": 0.0, "band_gap_with_spin_orbit_eV": 0.0, "magnetic_order": "ferrimagnetic"}, "notes_on_the_results": {"notes": ["Neither spin has a gap at the Fermi level in HSE06."]}, "run_times": {"this_property": ["HSE06 single point with band energies (12 atoms, 108 k-points, bands at 11 k-points, spin-polarised): 2.6 min on 16 vCPUs (AMD EPYC).", "HSE06 single point (12 atoms, 108 k-points, spin-polarised): 2.1 min on 16 vCPUs (Intel Xeon).", "Together these used 75 vCPU-minutes."]}}